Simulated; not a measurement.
{"film": "amorphous In–Ga–Zn oxide (In:Ga:Zn = 5:1:3)", "defect": "an oxygen vacancy", "method": "Plane-wave PAW DFT in VASP 6.6.1, with the potentials In_d, Ga_d_GW, Zn, O and H, at 450 eV, in a periodic amorphous cell of about 72 metal atoms, made self-consistent at the one k-point (¼, ¼, ¼). Each run begins with a rough one in PBEsol, which in a charged cell gives a BRMIX warning, as it starts from neutral atoms. Every run is a single point at a structure that r²SCAN relaxed in our DFT code, in a cell that a learned potential had quenched. A defect's structure is a minimum from a search about one site. It needn't be the lowest there, nor its charge the stable one. The cell has one defect for about 100 O, and a uniform background cancels any charge. Its O are matched to the perfect film's by the least movement, which also names any vacant site, and a distance from the defect is from the nearest of that site and its H. The O K edge is the absorption of X-rays by one O's 1s electron, in the dipole approximation, as the mean of three polarisations. The cell is made self-consistent, without spin, with a whole 1s electron or half of one taken from that O and from the cell, in the meta-GGA r²SCAN or LAK. With that density held, the empty levels are found at four special k-points. A line's energy is its level, plus the cost in total energy of the whole hole in the same functional, plus one constant for each method, which puts crystalline ZnO's highest peak at 537.6 eV, the median of seven published spectra, which span 1.1 eV. Lines are Gaussians, 1 eV wide at half height, and there are no vibrations or excitations of a second electron. Everything is for 528 to 548 eV. The edge is where the cross-section first reaches 0.25 Mb, the mean energy is weighted by it, and a peak is a maximum that stands out by 3% of the highest. An initial-state shift is the depth of r²SCAN's 1s level with no hole, less the mean in the perfect cell. For that, the levels of the half of the atoms that lie furthest from the defect are aligned with the perfect cell's. The O is the hydroxyl's, or at a vacancy the one within 4 Å whose level the vacancy changes most, up or down. It's compared with the O at the same site of the perfect film. A film's spectrum would be the mean over all its O. In, Ga and Zn count as bonded to O within 2.65, 2.35 and 2.5 Å, and to H within 2.45, 2.2 and 2.25, and H to O within 1.3.", "film's_making": "The film is modelled by 6 cubic, periodic and stoichiometric cells of 168 atoms, with no surface and no hydrogen of their own. A learned potential cooled each from a melt, at 10 K/ps from 1,900 to 700 K, at no pressure. 2 more of this film's cells were dropped for beginning to crystallise. r²SCAN relaxed the cells to zero pressure, though a cube keeps a shear stress of about 1 GPa, and aged them: it put a vacancy (neutral, and +2) or a proton at each O, or a hydride beside each metal atom, relaxed, undid that and relaxed again, and kept any form that was over 0.04 eV lower with no O–O or metal–metal bond. A wider search can still find lower ones. A sputtered or ALD film isn't made so, and its structure may differ.", "known_errors": "At three sites in r²SCAN with a whole hole, a 3×3×3 mesh in place of the four k-points changed the cross-section by 1% on average, and moved the edge and peaks by at most 0.1 eV, though a faint peak can come or go. No larger cell was tried, and no second code has repeated a spectrum.", "lab_check": "Six measured peaks of crystalline β-Ga₂O₃, In₂O₃ and Mg(OH)₂ were compared with our nearest ones. On the scale that we had fixed beforehand, from the highest peaks of ZnO and MgO, r²SCAN's with a whole hole were 1.0 eV off on average, or 30% of the peaks' spacing, which misses our bar of 15%. That matched different peaks of MgO, so after seeing the spectra we set the scale here on ZnO alone. On it the miss is 0.5 eV (15%) with a whole hole in either functional, which is no fresh test. Half a hole does as well on the oxides, but gives no separate first peak in the hydroxide. The heights weren't checked, and we found no measured spectrum of a film like these or of a defect.", "series": "O K edges: oxygen vacancies in amorphous In–Ga–Zn oxide (In:Ga:Zn = 5:1:3)", "cell": {"name": "cell 1, site 108", "atoms_with_no_defect": "In40 Ga8 Zn24 O96", "side_Å": 12.89, "film's_density_g/cm³": 6.31}, "charge": "0", "metals_about_the_vacant_site_in_the_perfect_film": "In2GaZn", "atoms_within_4_Å_of_the_defect_or_described_below,_by_their_numbers_in_this_cell,_xyz_in_Å": "the vacant site: 0.00 0.00 0.00; Ga 41: -1.04 -1.26 -0.84; In 29: 1.58 0.08 -1.42; In 26: 0.38 -1.36 1.62; Zn 62: -0.30 2.49 0.15; O 89: 1.54 2.14 -0.56; O 80: -1.28 -0.36 2.46; O 154: -0.34 -2.83 0.01; O 153: -2.74 -1.09 0.02; O 137: 2.26 -1.91 0.71; O 90: -1.36 -1.21 -2.65; O 143: -1.03 2.53 -1.75; O 141: 1.71 -0.19 2.82; O 159: 1.67 -1.97 -2.14; O 147: 0.80 1.11 -3.17; Ga 40: -2.90 -0.81 1.83; Zn 58: 3.17 -0.30 1.62; In 31: -1.39 0.88 -3.18; O 104: -2.31 2.74 0.78; Zn 55: 1.56 -3.26 -0.68; O 133: -3.32 0.79 -1.92", "about_this_form": ["In r²SCAN this form's highest filled level lies 0.3 to 0.7 eV under the conduction edge. "], "O": "atom 80", "is": "the most changed O within 4 Å", "neighbours_(and_how_many_O_each_metal_has)": "Ga at 1.81 Å (4 O), Zn at 1.92 Å (4 O), In at 2.11 Å (5 O)", "from_the_defect_Å": 2.8, "in_the_perfect_film": "Ga at 1.83 Å (4 O), Zn at 1.96 Å (4 O), In at 2.19 Å (6 O), In at 2.40 Å (6 O)", "moved_from_there_Å": 0.72, "initial-state_shift_in_r²SCAN_eV": 0.17, "of_which_the_change_from_the_perfect_film_eV": -0.45, "absorption_in_the_perfect_film": {"cross-section_in_Mb_at_every_0.5_eV_from_528_eV": {"r²SCAN, whole hole": "0.00 0.00 0.00 0.00 0.00 0.00 0.01 0.03 0.10 0.23 0.52 0.94 1.13 1.08 1.01 0.87 0.80 0.86 0.87 0.79 0.73 0.64 0.61 0.67 0.66 0.60 0.52 0.43 0.38 0.38 0.34 0.31 0.30 0.29 0.28 0.31 0.35 0.38 0.38 0.37 0.37", "r²SCAN, half a hole": "0.00 0.00 0.00 0.00 0.00 0.01 0.03 0.07 0.14 0.26 0.50 0.79 0.99 1.10 1.05 0.95 0.87 0.89 0.96 1.02 0.93 0.82 0.87 0.90 0.86 0.76 0.64 0.56 0.54 0.49 0.44 0.40 0.36 0.33 0.35 0.39 0.42 0.42 0.40 0.41 0.43", "LAK, whole hole": "0.00 0.00 0.00 0.00 0.00 0.00 0.01 0.04 0.11 0.26 0.57 0.96 1.11 1.08 1.00 0.83 0.77 0.82 0.80 0.72 0.67 0.60 0.59 0.64 0.62 0.57 0.51 0.43 0.38 0.37 0.34 0.30 0.29 0.28 0.28 0.31 0.36 0.39 0.38 0.36 0.36"}, "peaks_in_eV_(and_Mb)": {"r²SCAN, whole hole": "534.0 (1.13), 536.8 (0.88), 539.7 (0.67)", "r²SCAN, half a hole": "534.6 (1.10), 537.5 (1.02), 539.4 (0.90)", "LAK, whole hole": "534.0 (1.11), 536.6 (0.83), 539.6 (0.64), 546.6 (0.39)"}, "edge_eV": {"r²SCAN, whole hole": 532.55, "r²SCAN, half a hole": 532.47, "LAK, whole hole": 532.47}, "mean_energy_eV": {"r²SCAN, whole hole": 538.59, "r²SCAN, half a hole": 538.87, "LAK, whole hole": 538.56}}, "absorption_with_the_defect": {"cross-section_in_Mb_at_every_0.5_eV_from_528_eV": {"r²SCAN, whole hole": "0.00 0.00 0.00 0.00 0.00 0.02 0.06 0.13 0.31 0.56 0.64 0.62 0.67 0.70 0.65 0.66 0.79 0.90 1.01 1.08 0.93 0.73 0.63 0.61 0.60 0.55 0.50 0.46 0.44 0.42 0.44 0.44 0.39 0.36 0.34 0.30 0.30 0.33 0.32 0.30 0.30", "r²SCAN, half a hole": "0.00 0.00 0.00 0.00 0.02 0.05 0.09 0.21 0.44 0.59 0.59 0.57 0.59 0.61 0.62 0.66 0.74 0.87 1.11 1.22 1.12 0.96 0.89 0.89 0.82 0.71 0.63 0.59 0.55 0.57 0.58 0.51 0.48 0.44 0.38 0.37 0.40 0.39 0.36 0.34 0.34", "LAK, whole hole": "0.00 0.00 0.00 0.00 0.00 0.02 0.06 0.14 0.33 0.58 0.64 0.61 0.67 0.68 0.62 0.65 0.77 0.87 0.97 1.04 0.90 0.71 0.61 0.58 0.58 0.54 0.49 0.44 0.42 0.41 0.42 0.42 0.37 0.35 0.33 0.30 0.31 0.33 0.32 0.29 0.29"}, "peaks_in_eV_(and_Mb)": {"r²SCAN, whole hole": "534.4 (0.70), 537.4 (1.08), 546.7 (0.33)", "r²SCAN, half a hole": "532.7 (0.61), 537.4 (1.23), 542.8 (0.59)", "LAK, whole hole": "532.8 (0.64), 534.2 (0.69), 537.4 (1.04)"}, "edge_eV": {"r²SCAN, whole hole": 531.87, "r²SCAN, half a hole": 531.59, "LAK, whole hole": 531.84}, "mean_energy_eV": {"r²SCAN, whole hole": 538.67, "r²SCAN, half a hole": 538.94, "LAK, whole hole": 538.63}}, "change_from_the_perfect_film_eV": {"edge": {"r²SCAN, whole hole": -0.68, "r²SCAN, half a hole": -0.87, "LAK, whole hole": -0.63}, "mean energy": {"r²SCAN, whole hole": 0.08, "r²SCAN, half a hole": 0.07, "LAK, whole hole": 0.07}}, "run_times": ["r²SCAN ground state, with core levels and field gradients, in VASP, 2 runs (167 to 168 atoms): 483 to 720 s each on 16 vCPUs (AMD EPYC, Intel Xeon).", "r²SCAN single point with a core hole, and its absorption at that density, in VASP, 2 runs (167 to 168 atoms): 1,508 to 1,572 s each on 16 vCPUs (AMD EPYC, Intel Xeon).", "r²SCAN single point with half a core hole, and its absorption at that density, in VASP, 2 runs (167 to 168 atoms): 2,204 to 2,402 s each on 16 vCPUs (AMD EPYC).", "LAK single point with a core hole, and its absorption at that density, in VASP, 2 runs (167 to 168 atoms): 1,661 to 2,129 s each on 16 vCPUs (AMD EPYC, Intel Xeon).", "LAK ground state, with core levels and field gradients, in VASP, 2 runs (167 to 168 atoms): 557 to 664 s each on 16 vCPUs (Intel Xeon)."]}